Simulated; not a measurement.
{"formula": "Tb2FeGa8", "space_group": "P4/mmm", "property": "magnetic ground state among collinear orders", "method": {"name": "r²SCAN", "program": "our DFT code", "known_error": "On metals of V to Ni other than oxides and halides in our tests, it told rightly whether a magnet has a net moment or is an antiferromagnet in 82 of 96, made strong magnets' net moments 14% too large on average, and gave moments to 13 of 22 that have no magnetic order. Its competing phases and elements may have used one too. Put on one zero, their energies agreed within 0.13 meV per atom in nine of ten, but about one magnetic run in fifty ended in another state."}, "notes": ["The moments are spins alone, and a site's is that within a sphere whose radius is about 0.4 of its atom's shortest bond.", "Tb is calculated as trivalent, with its 4f electrons held in the core, so their moment and levels are left out. Its PAW file is pslibrary's, regenerated with an added f projector that was set by agreement with VASP.", "r²SCAN puts the magnetic metals Cr, Fe and Co too low in energy beside many of their compounds, so one that has been made can seem unstable, most of all where that element is among its competing phases.", "r²SCAN can give a metal moments that are too large, or that the real one lacks, and can choose the wrong order."], "caution": "Some of these results are doubtful; see the notes after them.", "values": {"magnetic_order_without_4f_moments": "antiferromagnetic", "kind_of_order_is_decided_in_this_method": true, "net_moment_without_4f_moments_μB_per_formula_unit": 0.0, "site_moments_without_4f_moments_μB": {"Fe": [2.05, -2.05]}, "list_of_orders": [{"order": "the ground state's order (spins opposed in all of the Fe–Fe pairs at 4.22 Å and all at 11.14 Å)", "energy_meV_per_magnetic_atom": -175}, {"order": "spins opposed in all of the Fe–Fe pairs at 4.22 Å and none at 11.14 Å", "energy_meV_per_magnetic_atom": -163}, {"order": "spins opposed in half of the Fe–Fe pairs at 4.22 Å and none at 11.14 Å", "energy_meV_per_magnetic_atom": -53}, {"order": "spins opposed in half of the Fe–Fe pairs at 4.22 Å and all at 11.14 Å", "energy_meV_per_magnetic_atom": -45}, {"order": "parallel spins", "energy_meV_per_magnetic_atom": 0}]}, "structure": {"cell": {"a": 4.221, "c": 11.127}, "sites": [["Tb", "2g", 0, 0, 0.3075], ["Fe", "1a", 0, 0, 0], ["Ga", "2e", 0, 0.5, 0.5], ["Ga", "2h", 0.5, 0.5, 0.3059], ["Ga", "4i", 0, 0.5, 0.1169]], "relaxed_in": "r²SCAN", "starting_structure": "a calculated one from the Materials Project"}, "ground_state": {"method": "r²SCAN", "program": "our DFT code", "energy_above_hull_meV_per_atom": 20}, "notes_on_the_results": {"notes": ["By their coarse meshes of k-points, the list's energies can be several meV off.", "Spins are opposed in all of the Fe–Fe pairs at 4.22 Å and in none at 5.97 Å. The spins form alternating (111) layers, 2.9 Å apart.", "This is the lowest state found from 11 collinear starts. The list's distances and energies, per Fe, are from rougher runs with fewer k-points, on the structure relaxed from parallel spins. With the two compared states relaxed and with the full k-points, this state lies 171 meV per Fe below parallel spins. The list leaves out further states, from −22 up."]}}